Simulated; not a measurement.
{"formula": "CeZrTaN3", "space_group": "P2_1/m", "property": "band gap", "method": {"name": "HSE06, without phonons or spin–orbit coupling, but for the values that name the coupling", "program": "dft", "known_error": "In our tests HSE06 closed several narrow gaps, of up to 0.3 eV, and an optical one of 0.75 eV. A zero can also be false where the real crystal has a lower symmetry."}, "notes": ["The calculation keeps the crystal's symmetry, so it could miss a gap that needs orbitals or charges to order, or atoms to pair.", "The remaining notes are on the crystal's structure and ground state.", "r²SCAN leaves the 4f electron of trivalent Ce at the Fermi level, which can make an insulator a metal. A partly filled 4f shell has several states in r²SCAN, and a calculation can end in one that is up to 0.1 eV per atom above the lowest."], "values": {"band_gap_eV": 0.0, "band_gap_with_spin_orbit_eV": 0.0}, "structure": {"cell": {"a": 5.666, "b": 3.272, "c": 8.487, "beta": 103.17}, "sites": [["Ce", "2e", 0.1439, 0.25, 0.1902], ["Zr", "2e", 0.7326, 0.25, 0.4506], ["Ta", "2e", 0.3776, 0.25, 0.8629], ["N", "2e", 0.0617, 0.25, 0.6614], ["N", "2e", 0.5411, 0.25, 0.6576], ["N", "2e", 0.7497, 0.25, 0.0108]], "relaxed_in": "r²SCAN", "starting_structure": "a calculated one from the Alexandria database"}, "ground_state": {"method": "r²SCAN", "program": "dft", "energy_above_hull_meV_per_atom": 2, "band_gap_eV": 0.0, "band_gap_with_spin_orbit_eV": 0.0, "magnetic_order": "none"}, "notes_on_the_results": {"notes": ["When HSE06 is made self-consistent with spin–orbit coupling, there is still no gap."]}, "run_times": {"this_property": ["HSE06 single point with band energies (12 atoms, 96 k-points, bands at 14 k-points): 2.2 min on 16 vCPUs (AMD EPYC).", "HSE06 single point (12 atoms, 96 k-points): 71 s on 16 vCPUs (Intel Xeon).", "r²SCAN+SOC single point with band energies (12 atoms, 168 k-points, with a search for the band edges over many further k-points): 54 s on 16 vCPUs (Intel Xeon).", "HSE06+SOC single point with band energies (12 atoms, 96 k-points, bands at 5 k-points): 98 min on 16 vCPUs (Intel Xeon).", "Together these used 27 vCPU-hours."]}}